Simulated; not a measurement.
{"formula": "NiPt3Zn", "space_group": "C2/m", "property": "magnetic ground state among collinear orders", "method": {"name": "r²SCAN", "program": "dft", "known_error": "On metals of V to Ni other than oxides and halides in our tests, it told rightly whether a magnet has a net moment or is an antiferromagnet in 82 of 96, made strong magnets' net moments 14% too large on average, and gave moments to 13 of 22 that have no magnetic order. Its competing phases and elements may have used any of our builds. Put on one zero, their energies agreed within 0.13 meV per atom in nine of ten, but about one magnetic run in fifty ended in another state."}, "notes": ["The moments are spins alone, and a site's is that within a sphere whose radius is about 0.4 of its atom's shortest bond.", "A label such as Pt1 counts that element's sites, in the structure's order.", "The values with spin–orbit coupling rest on a further run, with no atom moved and the spins started along c. All the others leave it out.", "Moments that are too large can reverse the polarisation's sign, as they do in iron.", "In our tests r²SCAN made most magnetic metals' net moments too large, a few by over half. A weak moment can be several times too large, and even a large one may not be real."], "caution": "Some of these results are doubtful; see the notes after them.", "structure": {"cell": {"a": 8.659, "b": 3.791, "c": 8.589, "beta": 91.56}, "sites": [["Ni", "4i", 0.2475, 0, 0.2496], ["Pt", "4i", 0.1556, 0, 0.5581], ["Pt", "4i", 0.348, 0, 0.9479], ["Pt", "4i", 0.4563, 0, 0.6572], ["Zn", "4i", 0.0519, 0, 0.8486]], "relaxed_in": "r²SCAN", "starting_structure": "a calculated one from the Alexandria database"}, "values": {"magnetic_order": "ferromagnetic", "kind_of_order_is_decided_in_this_method": true, "net_moment_μB_per_formula_unit": 1.14, "magnetisation_T": 0.19, "site_moments_μB": {"Ni": 0.84, "Pt1": 0.14, "Pt2": 0.12, "Pt3": 0.12}, "spin_polarisation_at_fermi_level_percent": -30, "with_spin_orbit": {"sizes_of_spin_moments_μB": {"Ni": 0.8}, "net_spin_moment_μB_per_formula_unit": 1.08}, "without_it_on_the_same_k_points": {"sizes_of_spin_moments_μB": {"Ni": 0.83}, "net_spin_moment_μB_per_formula_unit": 1.11}, "list_of_orders": [{"order": "parallel spins", "energy_meV_per_magnetic_atom": 0}, {"order": "spins opposed in none of the Ni–Ni pairs at 3.79 Å, half at 4.69 Å, none at 4.73 Å and none at 5.98 Å", "energy_meV_per_magnetic_atom": 22}, {"order": "spins opposed in none of the Ni–Ni pairs at 3.79 Å, none at 4.69 Å, all at 4.73 Å and all at 5.98 Å", "energy_meV_per_magnetic_atom": 25}, {"order": "spins opposed in none of the Ni–Ni pairs at 3.79 Å, half at 4.69 Å, none at 4.73 Å and all at 5.98 Å", "energy_meV_per_magnetic_atom": 27}, {"order": "spins opposed in all of the Ni–Ni pairs at 3.79 Å, half at 4.69 Å, half at 4.73 Å and all at 5.98 Å", "energy_meV_per_magnetic_atom": 31}]}, "ground_state": {"method": "r²SCAN", "program": "dft", "energy_above_hull_meV_per_atom": 74}, "notes_on_the_results": {"notes": ["By their coarse meshes of k-points, the list's energies can be several meV off.", "The polarisation is averaged over about 0.1 eV, and is negative since it favours the minority spin.", "Another structure of this formula, one from Alexandria in space group Cmcm, lies 71 meV per atom below the crystal.", "This is the lowest state found from 14 collinear starts. The list's distances and energies, per Ni, are from rougher runs with fewer k-points, on the structure relaxed from parallel spins. With the two compared states relaxed and with the full k-points, the best other state of short period (spins opposed in none of the pairs at 3.79 Å, none at 4.69 Å, all at 4.73 Å and all at 5.98 Å) lies 26 meV per Ni higher. An order that turns over less often, as with two layers up and two down, or unevenly, as with one spin in four, lies closer to parallel spins, at +22 meV per Ni in the rougher runs, but isn't counted as the best other state. The list leaves out further states, from +29 up."]}}